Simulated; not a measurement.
{"formula": "Ba3ZnON2", "space_group": "P4/mmm", "property": "point defect", "of": {"defect": "Al on Zn's site"}, "method": {"name": "r²SCAN supercell at one k-point, searched from several starting structures in PBEsol, corrected for its size, and set against HSE06's band edges", "program": "VASP 6.6.1, with our DFT code for the band edges and the permittivity, and pydefect 0.10.1 for the correction"}, "notes": ["Charges from +1 to −1 were calculated, in a supercell of 56 atoms whose images lie 11.6 Å apart. There, at one mean-value k-point, away from Γ, VASP relaxed eight defect structures with PBEsol, and then, with r²SCAN, the best at each charge that the defect held. A relaxation stops, often at its first step in the second functional, once it is predicted to gain under 4 meV more in the first or 8 meV in the second, and that gain is counted. One that runs out of steps may have up to 50 meV left. The size correction (after Kumagai and Oba) uses a static permittivity of 53 to 56 by axis.", "N₂ and O₂ are taken as no richer than at 1000 K and 1 bar, and all else is at 0 K.", "Only the nearest neighbours are listed, so longer bonds may be left out."], "caution": "Some of these results are doubtful; see the notes after them.", "structure": {"cell": {"a": 4.107, "c": 9.167}, "sites": [["Ba", "1a", 0, 0, 0], ["Ba", "2h", 0.5, 0.5, 0.2818], ["Zn", "1b", 0, 0, 0.5], ["O", "1c", 0.5, 0.5, 0], ["N", "2g", 0, 0, 0.3011]], "relaxed_in": "r²SCAN", "starting_structure": "a calculated one from the Materials Project"}, "values": {"host_band_gap_eV": 1.29, "stable_charges": [1, 0], "transition_levels": [{"charges": "+1/0", "above_valence_band_eV": 1.05, "below_conduction_band_eV": 0.24}], "formation_energy_with_fermi_level_at_valence_band_top_eV": {"+1": 0.7, "0": 1.75, "-1": 3.13}, "formation_energy_with_fermi_level_in_mid_gap_eV": 1.35, "growth_for_these_energies": {"favours_the_defect": "most", "chemical_potentials_from_elements_at_0_K_eV": {"Al": -2.41, "Zn": -0.23}, "in_equilibrium_with": ["the phases into which the crystal would decompose, in its place", "solid Ba₂ZnN₂ from the Materials Project", "solid Ba₁₂N₇ from our own calculations", "solid BaZn₅ from the Materials Project", "solid Ba₃Al₂N₄ from the Materials Project"]}, "unpaired_electrons": {"+1": 0, "0": 1}, "capture_of_a_carrier": {"charge_before": 0, "captures": "hole", "zero_phonon_line_eV": 1.05, "relaxation_energy_eV": 0.61, "mean_phonon_energy_meV": 47, "huang_rhys_factor": 12.9, "classical_barrier_to_nonradiative_capture_eV": 0.08, "emission_peak_if_radiative_eV": null, "emission_width_at_300_K_eV": null}}, "ground_state": {"method": "r²SCAN", "program": "our DFT code", "energy_above_hull_meV_per_atom": 9, "magnetic_order": "none"}, "notes_on_the_results": {"notes": ["Aligned by the mean electrostatic potential, HSE06's valence-band top lies 0.48 eV below r²SCAN's, and its conduction-band bottom 0.21 eV above r²SCAN's, whose gap is 0.60 eV with the supercell's settings. Unless it is said below, a deep level stays put while those edges move, so its depth changes by that edge's shift.", "No negative state was found to be stable in the gap (though the crossing (0/−1) lies only 0.09 eV inside the conduction band).", "At a charge of +1, it has 2 N at 1.75 Å, where Zn had 2 N at 1.82 Å. At a charge of 0, with one unpaired electron and 50% of the atoms' spin on two N and one Al, it has 2 N at 1.78 Å, where Zn had 2 N at 1.82 Å.", "These energies put the crystal 9 meV per atom above its competing phases of other formulas, which is within the functional's error, so it is taken as level with them, which narrows the chemical potentials' range or fixes them.", "At a charge of 0 the defect can capture a hole from the valence-band top, which frees 1.05 eV. The atoms then move, by 2.2 amu^½ Å in mass-weighted distance, and give 0.61 eV to phonons, so the emission peaks at 0.44 eV. Of that relaxation, 0.23 eV is the correction for the cell's size, mostly for the ions' polarisation beyond it. The motion and its forces are only those within the cell. By the forces that set off that motion, the phonons' mean energy is 47 meV, and so the Huang–Rhys factor is 13. That makes the band 0.40 eV wide at half its height in the cold, and 0.47 eV at 300 K. The two states' parabolas cross 0.08 eV up, which is the classical barrier to capture without light. Any error in HSE06's gap passes into these energies. Stiff modes rule the phonons' mean energy, so the Huang–Rhys factor is a lower bound. By these energies so much of what the capture frees goes to phonons that it would hardly give light, so its peak and width are only for information. In our tests in GaN, this method's emission peaks were 0.15 to 0.9 eV too low.", "At a charge of −1 the extra electrons spread widely from each of the search's usual starting structures that settled in PBEsol, whose conduction band lies too low. So two distorted starting structures were relaxed again at a k-point where that band lies 0.27 eV higher. The lowest structure that kept those electrons localised was relaxed in r²SCAN at the usual k-point, and kept them there too.", "The remaining notes are on the crystal's structure and ground state.", "At its size, the gap in r²SCAN is typically 20 to 40% too narrow, by our tests, and can be under half the real one."], "on_the_method": {"known_error": "Twenty donors' levels were 0.15 eV from measured ones on average, but the seven deeper than 0.1 eV were 0.4 off and the worst 1.4; formation energies were 0.5 eV off for Schottky and Frenkel pairs, nearly all in halides, and a like calculation of neutral oxygen vacancies was 0.8 eV off."}}, "run_times": {"this_property": ["Our DFT code, r²SCAN single point (7 atoms, 64 k-points): 7 s on 4 vCPUs (Intel Xeon).", "Our DFT code, HSE06 single point with band energies (7 atoms, 147 k-points, bands at 2 k-points): 57 s on 16 vCPUs (Intel Xeon).", "Our DFT code, r²SCAN single point with band energies (7 atoms, 128 k-points, bands at 4 k-points): 9 s on 4 vCPUs (Intel Xeon).", "Our DFT code, r²SCAN DFPT Γ-point phonons, permittivity and Born charges with their ground state (7 atoms, 256 k-points, further k-points of its own for the field's response): 50 s on 16 vCPUs (AMD EPYC).", "Our DFT code, r²SCAN DFPT Γ-point phonons with their ground state (7 atoms, 968 k-points): 51 s on 16 vCPUs (AMD EPYC).", "pydefect, finite-size charge corrections, 10 runs: 2 to 3 s each on 4 vCPUs (AMD EPYC), summing to 23 s.", "Its runs, timed or not, include those on the perfect crystal, and any on an element, but not those behind its hull of competing phases."]}}